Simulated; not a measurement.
{"formula": "ScRh", "space_group": "Pm-3m", "property": "relaxed structure and ground state", "method": {"name": "PBEsol", "program": "dft", "in_general": "The crystal is relaxed with density functional theory in a plane-wave PAW code, using PBEsol, a GGA functional, with spin. DFT starts from a learned potential's guess (PET-MAD or PET-OMat) where that lies near the starting structure, and from the starting structure too where the guess goes far. A few collinear magnetic orders are tried wherever a moment survives, and the relaxation keeps the starting symmetry unless such an order lowers it. All this is at 0 K, for perfectly ordered crystals, without zero-point energy, spin–orbit coupling, a Hubbard U or long-range dispersion forces."}, "structure": {"cell": {"a": 3.185}, "sites": [["Sc", "1a", 0, 0, 0], ["Rh", "1b", 0.5, 0.5, 0.5]], "relaxed_in": "PBEsol", "starting_structure": "a measured one from the Crystallography Open Database", "before_relaxation": {"space_group": "Pm-3m", "cell": {"a": 3.204}, "sites": [["Sc", "1a", 0, 0, 0], ["Rh", "1b", 0.5, 0.5, 0.5]]}}, "values": {"volume_Å3_per_atom": 16.16, "density_g_per_cm3": 7.6, "formation_energy_eV_per_atom": -1.003, "band_gap_eV": 0.0, "magnetic_order": "none"}, "measured": ["Measured at an unlisted temperature: a = 3.204 Å (Dwight et al., Acta Crystallographica 18, 835, 1965; COD 2310892). The relaxed volume is 1.8% smaller."], "notes_on_the_results": {"notes": ["Relaxed ScRh: space group Pm-3m, 2 atoms in the primitive cell, 16.16 Å³ per atom, 7.60 g/cm³", "Neighbours: Sc has 8 Rh at 2.76 Å and 6 Sc at 3.19 Å. Rh has 8 Sc at 2.76 Å and 6 Rh at 3.19 Å.", "Formation energy: −1.003 eV per atom, from hcp Sc (space group P6_3/mmc) and fcc Rh (space group Fm-3m).", "Magnetism: no moments. No lower state came from starting with parallel spins.", "Band gap (PBEsol): none, so it is a metal. Its electrons could fill whole bands, but these overlap the next by at least 1.11 eV. The density of states at the Fermi level, averaged over about 0.1 eV, is 0.29 per eV per atom."]}, "run_times": {"this_calculation": ["PBEsol single point, 4 runs (2 atoms): from 3 s (256 k-points, spin-polarised) to 8 s (13×13×13 k-mesh, spin-polarised, light settings) on 4 vCPUs (Intel Xeon), summing to 22 s.", "PBEsol relaxation, 2 runs (2 atoms): 6 s (2,916 k-points, 5 steps) and 15 s (6,912 k-points, 4 steps) on 4 vCPUs (Intel Xeon).", "PBEsol single point with band energies (2 atoms, 1,372 k-points, bands at 231 k-points): 8 s on 4 vCPUs (Intel Xeon).", "Together these used 3.4 vCPU-minutes."]}}